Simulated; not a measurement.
{"formula": "Li5MnI8", "space_group": "Cmmm", "property": "Bader charges", "method": {"name": "r²SCAN+U+rVV10 (U = 1.7 eV on Mn), with Bader's analysis of the density", "program": "our DFT code", "known_error": "In our tests on over 100 crystals, our DFT code's and VASP's mean charges of an element differed by 0.01 e in the median, and by about 0.3 e at most, in perchlorates, where our DFT code's match a calculation with all the electrons."}, "notes": ["Sites are numbered by element in the order of the structure's list, and are given only where an element's atoms differ by 0.05 e or more.", "A Bader charge is not an oxidation state: in a salt it's usually smaller, and in an alloy it also counts how the atoms share the space.", "Our own script averages the atoms' charges, and gives any maximum of the density on a bond between two like atoms of a non-metal or metalloid to those atoms.", "Electrons between the atoms, as in an electride, count as an atom's unless the density has a maximum there.", "The values leave out spin–orbit coupling.", "The remaining notes are on the crystal's structure and ground state.", "r²SCAN+U+rVV10 can choose the wrong magnetic order, or give one to a crystal that really has none."], "caution": "The crystal's structure or ground state is in some doubt; see the notes after the results.", "values": {"mean_charges_e": {"Li": 0.91, "Mn": 1.22, "I": -0.72}, "charges_of_unlike_sites_e": {"I1": -0.85, "I2": -0.79, "I3": -0.62}, "mean_basin_volumes_Å3": {"Li": 4.1, "Mn": 12.8, "I": 47.2}}, "structure": {"cell": {"a": 8.3, "b": 11.992, "c": 8.26}, "sites": [["Li", "2a", 0, 0, 0], ["Li", "8m", 0.25, 0.25, 0.2451], ["Mn", "2d", 0, 0, 0.5], ["I", "4i", 0, 0.2578, 0], ["I", "4j", 0, 0.2461, 0.5], ["I", "8o", 0.2384, 0, 0.2607]], "relaxed_in": "r²SCAN+U+rVV10 (U = 1.7 eV on Mn)", "starting_structure": "a calculated one, made by putting other elements into a structure from the Materials Project or the Crystallography Open Database and relaxing it with the learned potential PET-OMat"}, "ground_state": {"method": "r²SCAN+U+rVV10", "program": "our DFT code", "energy_above_hull_meV_per_atom": 36, "magnetic_order": "ferromagnetic", "kind_of_order_is_decided_in_this_method": false}, "notes_on_the_results": {"notes": ["The remaining notes are on the crystal's structure and ground state.", "The magnetic order is undecided, since the lowest states are too close to rank with confidence.", "The crystal comes out as a metal with its U, which suits insulators: a U favours moments, and an order of charges or orbitals that would open a gap can be missed.", "Spin–orbit coupling takes the ground state's density of states at the Fermi level from 0.28 to 0.38 per eV per atom."]}, "run_times": {"this_property": ["Our DFT code, r²SCAN+U+rVV10 single point with Bader charges (14 atoms, 240 k-points, spin-polarised): 2.3 min on 16 vCPUs (Intel Xeon)."]}}